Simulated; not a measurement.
{"formula": "BaCaZnP2", "space_group": "Cmc2_1", "property": "band gap", "method": {"name": "HSE06, without phonons or spin–orbit coupling, but for the values that name the coupling", "program": "dft", "known_error": "In our tests on 27 semiconductors to which it gave under 1 eV, HSE06 missed the measured gap by 0.2 eV on average."}, "notes": ["HSE06's band edges were sought on its k-mesh, at points where the ground state's bands lie at or near their edges, and where its own levels pointed to a narrower gap. So a place that symmetry doesn't fix is usually taken from those bands, and is only rough.", "Coordinates of k are in the reciprocal axes of the conventional cell."], "values": {"band_gap_eV": 0.63, "gap_type": "indirect", "valence_top_at": "Γ", "conduction_bottom_at": "near k = (0.46, 0.97, 0)", "least_direct_gap_eV": 1.32, "least_direct_gap_at": "Γ", "band_gap_with_spin_orbit_eV": 0.63}, "structure": {"cell": {"a": 4.092, "b": 16.734, "c": 7.714}, "sites": [["Ba", "4a", 0, 0.0346, 0], ["Ca", "4a", 0, 0.2097, 0.3336], ["Zn", "4a", 0, 0.3695, 0.094], ["P", "4a", 0, 0.174, 0.717], ["P", "4a", 0, 0.4152, 0.8068]], "relaxed_in": "r²SCAN+rVV10", "starting_structure": "a calculated one from the Open Quantum Materials Database"}, "ground_state": {"method": "r²SCAN+rVV10", "program": "dft", "energy_above_hull_meV_per_atom": 91, "band_gap_eV": 0.22, "magnetic_order": "none"}, "notes_on_the_results": {"notes": ["Spin–orbit coupling doesn't change the gap in r²SCAN on this structure, and so is taken not to change HSE06's.", "The remaining notes are on the crystal's structure and ground state.", "The crystal lies 91 meV per atom above another structure of this formula, one from OQMD in space group Cmc2_1 too but with its atoms arranged differently."]}, "run_times": {"this_property": ["HSE06 single point with band energies (10 atoms, 80 k-points, bands at 1 k-point): 26 s on 16 vCPUs (AMD EPYC).", "r²SCAN single point, 2 runs (10 atoms): 12 s (40 k-points) and 18 s (160 k-points) on 4 vCPUs (AMD EPYC).", "r²SCAN single point with band energies (10 atoms, 80 k-points, bands at 98 k-points): 11 s on 16 vCPUs (AMD EPYC).", "r²SCAN single point with band energies (10 atoms, 80 k-points, bands at 10 k-points): 14 s on 4 vCPUs (AMD EPYC).", "r²SCAN+SOC single point with band energies (10 atoms, 60 k-points, with a search for the band edges over many further k-points): 38 s on 16 vCPUs (AMD EPYC).", "Together these used 23 vCPU-minutes.", "Of these, the runs added for a study of the band edges with spin–orbit coupling (methods run: r²SCAN, r²SCAN+SOC) used 16 vCPU-minutes.", "A calculation may also rest on runs that weren't added for it."]}}